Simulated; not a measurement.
{"formula": "SrBiSe3", "space_group": "C2/m", "property": "relaxed structure and formation energy", "method": {"name": "r²SCAN+rVV10", "program": "dft"}, "notes": ["The values with spin–orbit coupling rest on a further run, with no atom moved. All the others leave it out. In our tests on four compounds of Pb, formation energies lay 0.12 eV per atom below measured enthalpies on average without the coupling, and 0.03 below with it.", "The hull is built from a list of measured and predicted phases of these elements, in the same method. Most of those were relaxed by a learned potential and then loosely by DFT, which in a few left the potential's cell as it was.", "Without spin–orbit coupling, which lowers free atoms of Tl, Pb, Bi and Po, the cohesive energy is too high.", "A label such as Se1 counts that element's sites, in the structure's order.", "The formation energy is relative to fcc Sr (ferromagnetic in r²SCAN+rVV10, unlike the real metal; the moments lower that metal by about 8 meV per Sr atom), rhombohedral Bi and trigonal Se.", "Without spin–orbit coupling, the gap in r²SCAN+rVV10 of a compound of Pb, Bi or Po can be far wider than the real one, as it is in PbTe and Bi₂Te₃.", "With spin–orbit coupling a gap in r²SCAN+rVV10 is usually too narrow, so it needn't be nearer the real one than the gap without."], "values": {"formation_energy_eV_per_atom": -1.049, "energy_above_hull_meV_per_atom": 142, "cohesive_energy_eV_per_atom": 3.57, "band_gap_eV": 1.37, "gap_is_direct": false, "least_direct_gap_eV": 1.42, "density_g_per_cm3": 5.53, "volume_Å3_per_atom": 32.05, "magnetic_order": "none", "formation_energy_with_spin_orbit_eV_per_atom": -1.0, "band_gap_with_spin_orbit_eV": 0.92, "least_direct_gap_with_spin_orbit_eV": 0.95, "dimensions_of_bonding": 3, "is_polar": false, "nearest_neighbours_Å": {"Se–Se": 2.44, "Bi–Se": 2.67, "Sr–Se": 3.08}, "neighbours": {"Sr": "7 Se at 3.08 to 3.44 Å", "Bi": "6 Se (5 at 2.67 to 2.93 and 1 at 3.31 Å)", "Se1": "3 Bi (2 at 2.92 and 1 at 2.93 Å) and 2 Sr at 3.26 and 3.44 Å", "Se2": "1 Bi at 2.67 Å, 1 Se at 3.00 Å and 3 Sr (1 at 3.08 and 2 at 3.38 Å)", "Se3": "2 Se at 2.44 and 3.00 Å, 2 Bi at 2.93 and 3.31 Å and 2 Sr at 3.11 Å"}, "shortest_distances_of_other_pairs_Å": {"Bi–Bi": 3.95}, "lowest_mixture_of_other_formulas": [{"formula": "Sr4Bi6Se13", "space_group": "P2_1/m", "share_of_atoms": 0.767, "formation_energy_eV_per_atom": -1.122, "structure_is_from": "the Materials Project"}, {"formula": "SrSe", "space_group": "Fm-3m", "share_of_atoms": 0.133, "formation_energy_eV_per_atom": -2.388, "structure_is_from": "the Materials Project"}, {"formula": "Se", "share_of_atoms": 0.1}], "energy_above_that_mixture_meV_per_atom": 130}, "structure": {"cell": {"a": 15.014, "b": 5.698, "c": 8.155, "beta": 113.26}, "sites": [["Sr", "4i", 0.1146, 0, 0.3129], ["Bi", "4i", 0.344, 0, 0.1216], ["Se", "4i", 0.1326, 0, 0.927], ["Se", "4i", 0.3371, 0, 0.4434], ["Se", "4i", 0.4531, 0, 0.8388]], "relaxed_in": "r²SCAN+rVV10", "before_relaxation": {"source": "a calculated one from the Alexandria database", "space_group": "C2/m", "cell": {"a": 15.846, "b": 5.648, "c": 8.237, "beta": 111.46}, "sites": [["Sr", "4i", 0.128, 0, 0.3177], ["Bi", "4i", 0.345, 0, 0.127], ["Se", "4i", 0.148, 0, 0.9514], ["Se", "4i", 0.3377, 0, 0.4525], ["Se", "4i", 0.4588, 0, 0.8395]]}}, "notes_on_the_results": {"notes": ["DFT reaches this structure both by itself and after a learned potential has taken the relaxation's first steps. No distortion of lower symmetry was looked for, except any that an order of spins or orbitals brings, so the crystal may be unstable against one.", "Through its 7 Se, Sr shares edges with 5 Sr and 5 Bi, and corners with 3 Bi. Through its 6 Se, Bi shares edges with 5 Sr and 3 Bi, and corners with 3 Sr and 2 Bi (Bi–Se–Bi 155°).", "The crystal lies 142 meV per atom above another structure of this formula, one from the Materials Project in space group P2_12_12_1. That structure has a formation energy of −1.191 eV per atom and 28.0 Å³ per atom, and is listed with 80 atoms in its primitive cell. On its own mesh of k-points, that structure's gap is 0.7 eV in r²SCAN+rVV10 (a full calculation, which looks between those k-points, may find it up to 1 eV narrower, or closed). The Materials Project or the COD lists a sample in that space group.", "No moments survive from a start with parallel spins.", "The band gap is indirect, from a point near k = (0.2, 0.57, −0.29) to a point near k = (0.92, 0.47, −0.43). At their nearest, the two edges' k-points lie 0.21 Å⁻¹ apart. The least direct gap lies at a point near k = (0.05, 0.54, −0.3). Here k is in the reciprocal axes of the conventional cell."], "on_the_method": {"known_error": "On compounds with a large volume per atom in our tests, it missed measured formation enthalpies by 0.06 eV per atom and volumes by 1.7% on average. Its competing phases and elements may have used any of our builds. Put on one zero, their energies agreed within 0.13 meV per atom in nine of ten, but about one magnetic run in fifty ended in another state."}}, "run_times": {"relaxation_and_ground_state": ["The learned potential PET-MAD, first guess at the structure, which DFT may not use (10 atoms): 16 s on 4 vCPUs (AMD EPYC).", "r²SCAN+rVV10 single point, 3 runs (10 atoms): from 10 s (24 k-points) to 22 s (36 k-points, spin-polarised) on 4 vCPUs (Intel Xeon), summing to 53 s.", "r²SCAN+rVV10 single point (10 atoms, 135 k-points): 11 s on 16 vCPUs (Intel Xeon).", "r²SCAN+rVV10 relaxation (10 atoms, 36 k-points, 9 steps): 8 s on 16 vCPUs (AMD EPYC).", "r²SCAN+rVV10 relaxation, 2 runs (10 atoms, 24 k-points): 12 s (2 steps) and 29 s (8 steps) on 4 vCPUs (Intel Xeon).", "r²SCAN+rVV10 single point with band energies, 4 runs (10 atoms, 36 k-points): from 11 s (bands at 59 k-points) to 17 s (bands at 88 k-points) on 16 vCPUs (Intel Xeon), summing to 55 s.", "r²SCAN+rVV10 single point with band energies (10 atoms, 36 k-points, bands at 30 k-points): 23 s on 4 vCPUs (Intel Xeon).", "r²SCAN+rVV10+SOC single point with band energies, 2 runs (10 atoms, 24 k-points): 9 s (bands at 15 k-points) and 29 s (with a search for the band edges over many further k-points) on 16 vCPUs.", "Together these used 39 vCPU-minutes."]}}